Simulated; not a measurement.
{"formula": "C6H14S2Te", "space_group": "P-1", "property": "orbital make-up of the electronic states", "method": {"name": "r²SCAN+rVV10, with Löwdin's projections of the states", "program": "our DFT code", "known_error": "In our tests on 61 crystals, our DFT code and VASP agreed within 0.05 eV on a centre and 1 point on a share nine times in ten, but another choice of orbitals often changes a share by 10 to 60% of itself, and typically moves a centre by 0.1 eV, or by 0.3 for an early metal's d and 0.7 for a metal's p."}, "notes": ["Our DFT code projects the states on free atoms' orbitals, made orthogonal by Löwdin's method, and our own script averages over energy, so counts and shares are approximate.", "A shell's centre is the mean energy of the middle 80% of its filled states, over all its element's atoms, and its marks are the means around their 10% and 90% points. Its count includes its share of the bonds, so a formally empty shell has one too.", "Energies are from the valence-band top, and states are counted down to −12 eV, or −17 for C 2p, Te 5s, Te 5p and S 3p. A shell may have gaps between its marks, so its centre is a mean and needn't be a level. Weight in a distant band can pull a mark far out, and the centre too.", "The shares of the highest filled and the lowest empty state are means over any states that are degenerate with them. Those within 0.3 eV can differ, since a flatter band nearby can outweigh that state.", "The rest of the states lies in shells that aren't named, such as most elements' outer s, or in no orbital, as between the atoms.", "These states are calculated without spin–orbit coupling, which would split Te 5p.", "The remaining notes are on the crystal's structure and ground state.", "In a crystal of molecules, the gap in r²SCAN+rVV10 was typically 35 to 45% narrower than by G₀W₀ in our tests."], "values": {"filled_shells": {"C 2p": {"electrons_per_atom": 3.3, "centre_eV": -4.93, "lower_mark_eV": null, "upper_mark_eV": -2.9}, "H 1s": {"electrons_per_atom": 0.7, "centre_eV": -4.69, "lower_mark_eV": -8.4, "upper_mark_eV": -2.8}, "Te 5s": {"electrons_per_atom": 1.9, "centre_eV": -10.02, "lower_mark_eV": -13.4, "upper_mark_eV": -4.1}, "Te 5p": {"electrons_per_atom": 3.8, "centre_eV": -1.91, "lower_mark_eV": -7.1, "upper_mark_eV": -0.1}, "S 3p": {"electrons_per_atom": 4.3, "centre_eV": -2.28, "lower_mark_eV": -7.1, "upper_mark_eV": -0.3}}, "shares_within_0.3_eV_of_the_valence_band_top_percent": {"Te 5p": 50, "S 3p": 36, "C 2p": 7, "H 1s": 2, "Te 5s": 1, "the rest": 3}, "shares_within_0.3_eV_of_the_conduction_band_bottom_percent": {"Te 5p": 43, "S 3p": 35, "Te 5s": 5, "H 1s": 3, "C 2p": 2, "the rest": 12}, "shares_of_the_highest_filled_state_percent": {"Te 5p": 48, "S 3p": 39, "C 2p": 8, "H 1s": 2, "the rest": 3}, "shares_of_the_lowest_empty_state_percent": {"Te 5p": 42, "S 3p": 34, "Te 5s": 5, "H 1s": 4, "C 2p": 2, "the rest": 13}}, "structure": {"cell": {"a": 8.387, "b": 8.541, "c": 8.639, "alpha": 85.19, "beta": 65.39, "gamma": 60.73}, "sites": [["C", "2i", 0.0663, 0.2156, 0.0233], ["C", "2i", 0.1516, 0.7537, 0.4972], ["C", "2i", 0.1976, 0.0477, 0.732], ["C", "2i", 0.2087, 0.1762, 0.8339], ["C", "2i", 0.2467, 0.5821, 0.3764], ["C", "2i", 0.2547, 0.4229, 0.4729], ["H", "2i", -0.0081, 0.7976, 0.5796], ["H", "2i", 0.0891, 0.7212, 0.9625], ["H", "2i", 0.0414, 0.1042, 0.75], ["H", "2i", 0.0742, 0.3088, 0.0953], ["H", "2i", 0.1001, 0.091, 0.0805], ["H", "2i", 0.1025, 0.4622, 0.5724], ["H", "2i", 0.1592, 0.8638, 0.4268], ["H", "2i", 0.1654, 0.6043, 0.2978], ["H", "2i", 0.1747, 0.3032, 0.7806], ["H", "2i", 0.2429, 0.9164, 0.7783], ["H", "2i", 0.2287, 0.729, 0.5796], ["H", "2i", 0.2948, 0.0246, 0.5943], ["H", "2i", 0.3082, 0.3027, 0.3881], ["H", "2i", 0.3539, 0.3875, 0.5367], ["Te", "2i", 0.4991, 0.7405, 0.0399], ["S", "2i", 0.4791, 0.0671, 0.7889], ["S", "2i", 0.4883, 0.4915, 0.7768]], "relaxed_in": "r²SCAN+rVV10", "starting_structure": "a measured one from the Crystallography Open Database"}, "ground_state": {"method": "r²SCAN+rVV10", "program": "our DFT code", "energy_above_hull_meV_per_atom": 37, "magnetic_order": "none"}, "notes_on_the_results": {"notes": ["Part of C 2p lies far down, among the s bands, which pull its lower mark down to −9.6 eV, so that isn't given as a value.", "The remaining notes are on the crystal's structure and ground state.", "Its volume ends 6% smaller than in the measured structure from which it began. The calculation leaves out thermal and zero-point expansion."]}, "run_times": {"this_property": ["Our DFT code, r²SCAN+rVV10 single point with density of states (46 atoms, 4×4×4 k-mesh, 504-point k-mesh for the density of states): 1.9 min on 16 vCPUs (AMD EPYC)."]}}